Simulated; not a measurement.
{"material": "Pd(001) on NaTaO₃(001) (orthorhombic perovskite structure)", "family": "metal films on oxides and halides", "design": {"metal": "Pd(001)", "substrate": "NaTaO3(001)"}, "interface": "Pd(001) on NaTaO₃(001) (orthorhombic perovskite structure)", "metal_structure": "fcc", "model": "A clean film on a clean face, at 0 K. It is strained to a common cell with at least six of its atoms to a layer, and never to a smaller one or a multiple of that, even where the two lattices match, so it usually meets the face at many different sites. The work of adhesion is the work to part them, or twice the metal's surface energy if that is less. The contact angle follows from it by the Young–Dupré equation.", "method": "r²SCAN+rVV10 with PAW at 450 eV, in the DFT code. The learned potential PET-MAD searched for the face's reconstruction and the film's placing, and DFT relaxed the lowest that it found, with the ceramic's lower half held and the film's outer layers rigid. There is no dipole correction. Each material's crystal and surface energy, and an insulator's band edges, were calculated once beforehand, and aren't among this design's timed runs.", "check_against_measurements": {"summary": "The work of adhesion was compared with published wetting, mostly read at second hand (Harding 1970, Ogino 1973, Li 1992, Gladkikh 2015, and others). Nearly all is of liquid drops, whose works were divided by 0.78, the median ratio of the liquids' measured tensions to the calculated surface energies. On 46 pairs, changes were 0.73 J/m² off, against 0.84 for predicting none, but changes of substrate alone were no better than predicting none, and Fe, Co and Ni on silica came out about 1 J/m² too low. So the least change is supported only for a change of metal. A single contact angle, fitted to all pairs, does better, at 0.60. Pairs that reacted in the laboratory were left out, though some are allowed here, such as Ti on MgO. The angle was not scored, and the height and the barrier are unchecked. Three pairs that were found later, on Y₂O₃ and BaTiO₃, were missed by 0.4 to 0.6 J/m², and leave those figures nearly as they are. Only 16 of the listed crystals were compared, so the rest are unchecked, as are films of Sb, Bi and compounds.", "properties": {"work of adhesion": {"bar": "missed, with an error in a change of 0.73 J/m² where at most 0.45 was allowed, and 73% of signs right where 80% were needed", "least_change_taken_as_resolved": "0.8 J/m²"}}, "failed": {"a work of adhesion's change between two substrates": "an error in a change of 0.68 J/m², against a bar of 0.45 and 0.60 for predicting no change"}}, "known_limit": "The work to part is the strained film's, while the metal's surface energy is the unstrained one. The contact angle, the cap on the work of adhesion and any interface energy therefore mix the two, and may be biased where the strain changes the film's area by over 5%, as it does in this cell. The size of that bias wasn't calculated.", "warnings": ["A barrier below about 1 eV may be no barrier at all, since r²SCAN's Fermi level stops near its own conduction edge, which lies up to 0.8 eV below HSE06's.", "There is no Hubbard U, and no spin unless the metal is a magnet, so electrons that pass to the oxide's cations are poorly described."], "work_of_adhesion_J_per_m2": 1.18, "work_to_part_J_per_m2": 1.18, "work_to_part_before_sides_relax_J_per_m2": 1.48, "work_to_part_by_PET_MAD_J_per_m2": 0.72, "given_back_as_sides_relax_J_per_m2": {"film": 0.05, "ceramic": 0.25}, "contact_angle_degrees": 116, "metal_surface_energy_J_per_m2": 2.1, "ceramic_surface_energy_mean_of_both_faces_J_per_m2": 1.4, "first_layer_above_highest_ceramic_atom_angstrom": 1.93, "first_layer_to_nearest_ceramic_atom": {"Pd–O": {"least_angstrom": 2.05, "mean_angstrom": 2.6, "film_atoms": 6, "film_atoms_near_the_least": 3, "near_means_within_angstrom": 0.35}, "Pd–Na": {"least_angstrom": 2.9, "mean_angstrom": 3.23, "film_atoms": 6, "film_atoms_near_the_least": 4, "near_means_within_angstrom": 0.35}, "Pd–Ta": {"least_angstrom": 2.92, "mean_angstrom": 3.39, "film_atoms": 6, "film_atoms_near_the_least": 2, "near_means_within_angstrom": 0.35}}, "in_the_top_angstrom_of_a_cell_of_the_bare_face": "4 O and 2 Na", "area_angstrom2": 42.6, "film_principal_strains": [0.0, -0.0621], "angle_as_laid_between_film_shortest_in_plane_bond_and_face_shortest_repeat_degrees": 0.0, "k_mesh": [5, 3, 1], "electron_barrier_with_HSE06_edges_eV": 0.9, "ceramic_HSE06_gap_on_its_mesh_eV": 4.28, "barrier_range_over_the_middle_atoms_eV": 0.35, "barrier_definition": "The bulk's HSE06 conduction edge, lined up on the electrostatic potential at the slab's middle atoms, less the slab's r²SCAN+rVV10 Fermi level. The range is the span of those atoms' line-ups. That span is between single sites of a thin, relaxed slab, and isn't the mean's error. In 173 test designs the innermost atoms alone moved the mean by at most about 0.25 eV.", "bulk_HSE06_and_r2SCAN_edges_seconds_on_16_CPUs": 293, "crystals": ["NaTaO₃ is indexed in Pnma, with a = 5.504 Å, b = 7.742 Å, c = 5.435 Å, as DFT relaxed it. It started from the Crystallography Open Database's entry 2310716, which PET-MAD relaxed first."], "structure_relaxed_by_PET_MAD": {"cell_angstrom": [[5.504, 0.0, 0.0], [0.0, 7.742, 0.0], [0.0, 0.0, 29.192]], "elements": ["O", "O", "O", "Na", "Ta", "Ta", "Na", "O", "O", "O", "O", "O", "O", "Na", "Ta", "Ta", "Na", "O", "O", "O", "O", "O", "O", "Na", "Ta", "Ta", "Na", "O", "O", "O", "O", "O", "O", "Na", "Ta", "Ta", "Na", "O", "O", "O", "Pd", "Pd", "Pd", "Pd", "Pd", "Pd", "Pd", "Pd", "Pd", "Pd", "Pd", "Pd", "Pd", "Pd", "Pd", "Pd", "Pd", "Pd", "Pd", "Pd", "Pd", "Pd", "Pd", "Pd"], "positions_angstrom": [[1.671, 3.806, 5.5], [1.671, 0.068, 5.5], [5.296, 5.808, 6.092], [2.882, 1.936, 6.284], [0.219, 7.708, 6.546], [0.219, 3.908, 6.546], [2.884, 5.808, 6.002], [5.274, 1.937, 6.453], [3.812, 4.049, 7.518], [3.812, 7.566, 7.518], [1.047, 4.083, 8.182], [1.047, 7.533, 8.182], [2.613, 1.936, 8.829], [5.495, 5.808, 9.321], [2.897, 0.017, 9.145], [2.897, 3.856, 9.145], [0.255, 1.936, 9.333], [2.808, 5.807, 9.508], [4.342, 3.581, 10.346], [4.342, 0.29, 10.346], [1.593, 3.638, 10.833], [1.597, 0.24, 10.839], [-0.003, 5.814, 11.651], [2.969, 1.937, 11.879], [0.122, 0.017, 11.998], [0.116, 3.867, 11.988], [2.743, 5.814, 11.822], [5.363, 1.941, 12.32], [3.774, 4.093, 13.002], [3.796, 7.529, 13.024], [1.076, 4.072, 13.613], [1.079, 7.563, 13.633], [2.563, 1.942, 14.543], [0.151, 5.809, 14.959], [2.91, 7.722, 14.652], [2.901, 3.893, 14.631], [0.188, 1.933, 14.752], [2.585, 5.809, 15.08], [4.503, 3.774, 15.567], [4.463, 0.113, 15.644], [6.918, 3.231, 17.466], [7.645, 0.686, 17.523], [7.575, 5.79, 17.577], [9.621, 3.273, 17.533], [10.448, 0.736, 17.574], [10.318, 5.826, 17.76], [8.76, 4.592, 19.727], [8.726, 2.023, 19.658], [8.921, -0.552, 19.674], [6.039, 4.523, 19.705], [5.96, 1.945, 19.662], [6.207, -0.617, 19.668], [7.433, 3.28, 21.746], [7.433, 0.699, 21.746], [7.433, 5.861, 21.746], [10.185, 3.28, 21.746], [10.185, 0.699, 21.746], [10.185, 5.861, 21.746], [8.809, 4.57, 23.692], [8.809, 1.989, 23.692], [8.809, -0.591, 23.692], [6.057, 4.57, 23.692], [6.057, 1.989, 23.692], [6.057, -0.591, 23.692]]}, "structure_relaxed_by_DFT": {"cell_angstrom": [[5.504, 0.0, 0.0], [0.0, 7.742, 0.0], [0.0, 0.0, 29.192]], "elements": ["O", "O", "O", "Na", "Ta", "Ta", "Na", "O", "O", "O", "O", "O", "O", "Na", "Ta", "Ta", "Na", "O", "O", "O", "O", "O", "O", "Na", "Ta", "Ta", "Na", "O", "O", "O", "O", "O", "O", "Na", "Ta", "Ta", "Na", "O", "O", "O", "Pd", "Pd", "Pd", "Pd", "Pd", "Pd", "Pd", "Pd", "Pd", "Pd", "Pd", "Pd", "Pd", "Pd", "Pd", "Pd", "Pd", "Pd", "Pd", "Pd", "Pd", "Pd", "Pd", "Pd"], "positions_angstrom": [[1.671, 3.806, 5.5], [1.671, 0.068, 5.5], [5.296, 5.808, 6.092], [2.882, 1.936, 6.284], [0.219, 7.708, 6.546], [0.219, 3.908, 6.546], [2.884, 5.808, 6.002], [5.274, 1.937, 6.453], [3.812, 4.049, 7.518], [3.812, 7.566, 7.518], [1.047, 4.083, 8.182], [1.047, 7.533, 8.182], [2.613, 1.936, 8.829], [5.495, 5.808, 9.321], [2.897, 0.017, 9.145], [2.897, 3.856, 9.145], [0.255, 1.936, 9.333], [2.808, 5.807, 9.508], [4.342, 3.581, 10.346], [4.342, 0.29, 10.346], [1.595, 3.621, 10.81], [1.595, 0.252, 10.811], [0.048, 5.808, 11.629], [2.971, 1.936, 11.878], [0.122, 0.011, 11.985], [0.122, 3.862, 11.985], [2.715, 5.808, 11.828], [5.364, 1.936, 12.312], [3.818, 4.132, 12.989], [3.818, 7.484, 12.99], [1.124, 4.058, 13.582], [1.123, 7.557, 13.584], [2.634, 1.937, 14.472], [0.171, 5.806, 14.831], [2.938, 7.728, 14.634], [2.939, 3.887, 14.633], [0.254, 1.935, 14.718], [2.595, 5.807, 15.079], [4.569, 3.793, 15.502], [4.562, 0.08, 15.509], [7.612, 3.217, 17.36], [7.646, 0.643, 17.367], [7.6, 5.801, 17.381], [10.388, 3.223, 17.449], [10.43, 0.632, 17.453], [10.369, 5.797, 17.614], [8.962, 4.498, 19.507], [8.981, 1.927, 19.482], [8.968, -0.648, 19.508], [6.264, 4.502, 19.509], [6.212, 1.926, 19.465], [6.269, -0.652, 19.51], [7.61, 3.216, 21.532], [7.61, 0.635, 21.532], [7.61, 5.797, 21.532], [10.362, 3.216, 21.532], [10.362, 0.635, 21.532], [10.362, 5.797, 21.532], [8.986, 4.506, 23.477], [8.986, 1.926, 23.477], [8.986, -0.655, 23.477], [6.234, 4.506, 23.477], [6.234, 1.926, 23.477], [6.234, -0.655, 23.477]]}, "run_times": ["search of a film's placings with PET-MAD (64 atoms): 49 s on 16 vCPUs (Intel Xeon).", "r²SCAN+rVV10 relaxation of a slab, 5 runs (24 to 64 atoms): 33 to 448 s each on 16 vCPUs (AMD EPYC, Intel Xeon).", "r²SCAN+rVV10 levels of a slab (64 atoms): 62 s on 16 vCPUs (AMD EPYC)."]}